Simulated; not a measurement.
{"formula": "Ca2Pd3AuIn2", "space_group": "P3m1", "property": "electric field gradients and quadrupole couplings", "method": {"name": "r²SCAN", "program": "our DFT code", "known_error": "These runs use's own PAW data, which differ from the ground state's."}, "notes": ["The gradients are for atoms at rest. Vzz is the tensor's principal value of largest size. A coupling is the size of eQVzz/h, for the isotope's tabulated quadrupole moment Q (Stone, IAEA, INDC(NDS)-0833, 2021). A site's number counts its element's sites in the structure's order.", "Spin–orbit coupling is left out, which can move the gradients at and beside Au and In. In our tests it moved some heavy elements' by next to nothing, and Bi's in Bi₂Se₃ by over half."], "caution": "Some of these results are doubtful; see the notes after them.", "structure": {"cell": {"a": 4.62, "c": 9.059}, "sites": [["Ca", "1a", 0, 0, 0], ["Ca", "1b", "1/3", "2/3", 0.4947], ["Pd", "1a", 0, 0, 0.3274], ["Pd", "1a", 0, 0, 0.6617], ["Pd", "1b", "1/3", "2/3", 0.1679], ["Au", "1b", "1/3", "2/3", 0.8384], ["In", "1c", "2/3", "1/3", 0.2492], ["In", "1c", "2/3", "1/3", 0.7321]], "relaxed_in": "r²SCAN", "starting_structure": "a calculated one from the Open Quantum Materials Database"}, "values": {"sites": {"Ca1": {"Vzz_1e21_V_per_m2": -1.53, "asymmetry": 0.0, "isotope": "43Ca", "quadrupole_coupling_size_MHz": 1.51, "highest_NQR_line_MHz": 0.323}, "Ca2": {"Vzz_1e21_V_per_m2": -1.61, "asymmetry": 0.0, "isotope": "43Ca", "quadrupole_coupling_size_MHz": 1.59, "highest_NQR_line_MHz": 0.34}, "Pd1": {"Vzz_1e21_V_per_m2": null}, "Pd2": {"Vzz_1e21_V_per_m2": null}, "Pd3": {"Vzz_1e21_V_per_m2": -1.29, "asymmetry": 0.0, "isotope": "105Pd", "quadrupole_coupling_size_MHz": 20.5, "highest_NQR_line_MHz": 6.16}, "Au": {"Vzz_1e21_V_per_m2": -2.11, "asymmetry": 0.0, "Vzz_axis": "along c (along its bonds to Ca and Pd)", "isotope": "197Au", "quadrupole_coupling_size_MHz": 27.9, "highest_NQR_line_MHz": 13.9}, "In1": {"Vzz_1e21_V_per_m2": 18.0, "asymmetry": 0.0, "isotope": "115In", "quadrupole_coupling_size_MHz": 335, "highest_NQR_line_MHz": 55.9}, "In2": {"Vzz_1e21_V_per_m2": 16.8, "asymmetry": 0.0, "isotope": "115In", "quadrupole_coupling_size_MHz": 314, "highest_NQR_line_MHz": 52.4}}}, "ground_state": {"method": "r²SCAN", "program": "our DFT code", "energy_above_hull_meV_per_atom": 35, "magnetic_order": "none"}, "notes_on_the_results": {"notes": ["In 10²¹ V/m², Vzz comes out as −0.18 (asymmetry 0.00) at Pd1 and −0.68 (asymmetry 0.00) at Pd2. That isn't given as a value, since it changes much with the k-points.", "At Au, a coarser mesh of k-points changes the gradient by 13%.", "By Löwdin's projections in our DFT code, Au's d orbitals hold 9.67 electrons, and dxy + dx²−y² − (dxz + dyz)/2 − dz² is −0.04, with z along the axis of Vzz. These counts move charge from anions to cations, so they compare only between sites with like neighbours, and to about 0.03 electron. A positive imbalance makes Vzz more positive, but uneven p orbitals, which aren't counted, often outweigh it.", "The gradient at Pd3 is what is left of large parts that cancel. In our repeats of gradients over 0.3 × 10²¹ V/m² that passed our other checks, our DFT code's and VASP's sizes differed by over a quarter at 3 of 36 sites of Pd.", "The gradient at Au is less sure than the known error says. Those of linear gold(I) were 11 to 38% too small, and those of square-planar gold(III) up to 1.9 mm/s off, most of all where the measured one is near zero.", "At Ca1, Ca2, Pd3, In1 and In2, a coarser mesh of k-points may change the gradient by up to a quarter, or by 0.04 × 10²¹ V/m² where it is small."]}, "run_times": {"this_property": ["Our DFT code, r²SCAN single point with electric field gradients (8 atoms, 2,700 k-points): 2.4 min on 4 vCPUs (Intel Xeon).", "Our DFT code, r²SCAN single point with electric field gradients on a coarser k-mesh as a check (8 atoms, 1,344 k-points): 78 s on 4 vCPUs (Intel Xeon).", "Our DFT code, r²SCAN single point (8 atoms, 576 k-points): 32 s on 4 vCPUs (AMD EPYC).", "Together these used 17 vCPU-minutes."]}}